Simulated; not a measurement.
{"formula": "Ni15PdZn4", "space_group": "P4/mmm", "property": "relaxed structure and formation energy", "method": {"name": "r²SCAN", "program": "dft", "known_error": "On magnetic metals in our tests, it missed measured formation enthalpies by 0.08 eV per atom and volumes by 2% on average. Its competing phases and elements may have used any of our builds. Put on one zero, their energies agreed within 0.13 meV per atom in nine of ten, but about one magnetic run in fifty ended in another state."}, "notes": ["A learned potential took the relaxation's first steps, and DFT finished it. No distortion of lower symmetry was looked for, except any that an order of spins or orbitals brings, so the crystal may be unstable against one.", "The hull is built from a list of measured and predicted phases of these elements, in the same method. Most of those were relaxed by a learned potential and then loosely by DFT, which in a few left the potential's cell as it was.", "In our tests the cohesive energies of 22 transition metals missed by 0.4 eV per atom on average, and a compound carries its elements' errors in proportion.", "The states at the Fermi level are averaged over about 0.1 eV.", "A label such as Ni1 counts that element's sites, in the structure's order.", "The formation energy is relative to ferromagnetic fcc Ni, fcc Pd (ferromagnetic in r²SCAN, unlike the real metal; the moments lower that metal by about 10 meV per Pd atom) and hcp Zn.", "Our list of phases has no other structure of this formula, so none was compared.", "r²SCAN can give a metal moments that are too large, or that the real one lacks, and can choose the wrong order."], "structure": {"cell": {"a": 3.556, "c": 17.632}, "sites": [["Ni", "1a", 0, 0, 0], ["Ni", "2e", 0, 0.5, 0.5], ["Ni", "2g", 0, 0, 0.2023], ["Ni", "2g", 0, 0, 0.4008], ["Ni", "4i", 0, 0.5, 0.1036], ["Ni", "4i", 0, 0.5, 0.3017], ["Pd", "1c", 0.5, 0.5, 0], ["Zn", "2h", 0.5, 0.5, 0.2032], ["Zn", "2h", 0.5, 0.5, 0.4009]], "relaxed_in": "r²SCAN", "before_relaxation": {"source": "a calculated one from the Alexandria database", "space_group": "P4/mmm", "cell": {"a": 3.6, "c": 17.772}, "sites": [["Ni", "1a", 0, 0, 0], ["Ni", "2e", 0, 0.5, 0.5], ["Ni", "2g", 0, 0, 0.2021], ["Ni", "2g", 0, 0, 0.4008], ["Ni", "4i", 0, 0.5, 0.1034], ["Ni", "4i", 0, 0.5, 0.3017], ["Pd", "1c", 0.5, 0.5, 0], ["Zn", "2h", 0.5, 0.5, 0.203], ["Zn", "2h", 0.5, 0.5, 0.4009]]}}, "values": {"formation_energy_eV_per_atom": -0.074, "energy_above_hull_meV_per_atom": 62, "cohesive_energy_eV_per_atom": 4.06, "band_gap_eV": 0.0, "states_at_fermi_level_per_eV_per_atom": 0.82, "unenhanced_sommerfeld_coefficient_mJ_per_K2_per_mol_of_atoms": 1.93, "density_g_per_cm3": 9.3, "volume_Å3_per_atom": 11.15, "magnetic_order": "ferromagnetic", "kind_of_order_is_decided_in_this_method": true, "net_moment_μB_per_formula_unit": 7.67, "dimensions_of_bonding": 3, "is_polar": false, "nearest_neighbours_Å": {"Ni–Ni": 2.49, "Ni–Zn": 2.49, "Ni–Pd": 2.51}, "neighbours": {"Ni1": "4 Pd at 2.51 Å and 8 Ni at 2.55 Å [cuboctahedron]", "Ni2, Ni3, Ni4 and Ni6": "4 Zn at 2.49 to 2.51 Å and 8 Ni at 2.49 to 2.51 Å [cuboctahedron]", "Ni5": "8 Ni (2 at 2.49, 4 at 2.51 and 2 at 2.55 Å), 2 Zn at 2.50 Å and 2 Pd at 2.55 Å [cuboctahedron]", "Pd": "12 Ni (4 at 2.51 and 8 at 2.55 Å) [cuboctahedron]", "Zn1 and Zn2": "12 Ni at 2.49 to 2.51 Å [cuboctahedron]"}, "shortest_distances_of_other_pairs_Å": {"Zn–Zn": 3.49, "Pd–Pd": 3.56, "Pd–Zn": 3.58}, "lowest_mixture_of_other_formulas": [{"formula": "Ni", "share_of_atoms": 0.6}, {"formula": "NiZn", "space_group": "P4/mmm", "share_of_atoms": 0.3, "formation_energy_eV_per_atom": -0.254, "structure_is_from": "the Materials Project"}, {"formula": "PdZn", "space_group": "P4/mmm", "share_of_atoms": 0.1, "formation_energy_eV_per_atom": -0.596, "structure_is_from": "the Materials Project"}], "energy_above_that_mixture_meV_per_atom": 62}, "run_times": {"relaxation_and_ground_state": ["The learned potential PET-OMat, first guess at the structure, which DFT may not use (20 atoms): 7 s on 4 vCPUs (Intel Xeon).", "r²SCAN single point, 24 runs (20 atoms): from 27 s (144 k-points, light settings) to 2.0 min (144 k-points, spin-polarised, light settings) on 4 vCPUs (Intel Xeon), summing to 29 min.", "r²SCAN single point, 8 runs (spin-polarised): from 17 s (20 atoms, 144 k-points, light settings) to 2.7 min (40 atoms, 81 k-points, light settings) on 16 vCPUs, summing to 11 min.", "r²SCAN relaxation, 2 runs (20 atoms, spin-polarised): 60 s (256 k-points, 6 steps) and 2.0 min (1,014 k-points, 4 steps) on 16 vCPUs (Intel Xeon).", "r²SCAN single point, with its SCF unconverged, 18 runs (40 atoms, spin-polarised, light settings): from 4.0 min (81 k-points) to 19 min (72 k-points) on 16 vCPUs, summing to 2.8 h.", "r²SCAN single point, 20 runs (40 atoms, spin-polarised, light settings): from 21 min (81 k-points) to 77 min (72 k-points) on 32 vCPUs (Intel Xeon), summing to 13 h.", "r²SCAN single point with band energies (20 atoms, 1,014 k-points, bands at 123 k-points, spin-polarised): 86 s on 16 vCPUs (Intel Xeon).", "Together these used 465 vCPU-hours."]}}